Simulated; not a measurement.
{"material": "amorphous SiO₂/largely crystalline HfO₂ with an oxide layer of 75% Ga and 25% Pr", "family": "dipole layers between amorphous silica and largely crystalline hafnia", "design": {"dopant": "Ga", "codopant": "Pr", "share": 25}, "added_cations_1e14_per_cm2": {"Ga": 5.44, "Pr": 1.81}, "method": "Learned potentials made this structure. NEP89 quenched the two films, and PET-MAD relaxed them, and then, with every mass set to 25 u, melted the middle of the stack at 5000 K, held it at 3200 K for 4.5 ps, cooled it to 1400 K in 9 ps and then to 100 K, and relaxed it. r²SCAN in our DFT code at 500 eV (PAW, Γ point, dipole correction) then relaxed it for up to 12 steps, towards 0.12 eV/Å. Atoms tagged 0 stayed where the potentials put them, and those tagged 2 moved as one body. The undoped stacks' and crystalline oxides' values were calculated beforehand in our DFT code, with the same PAW files. A threshold shift is the vacuum step of a blank, which is the same stack with a layer of HfO₂, less this stack's. The learned potential is poor for open 4f shells, so it melted La in place of Pr, and only the DFT relaxation tells the two apart. There Pr is trivalent, with its 4f electrons held in the core, so their levels are left out of the gap.", "check_against_measurements": "This method missed its check: for six elements, differences between mean shifts were 0.32 V off, where 0.25 was allowed and predicting no change gives 0.44. That supports a large change's direction, and not its size. The other quantities are unchecked. No measured shift was compared for Ga. No measured shift was compared for Pr.", "limits": "There is no silicon channel, gate metal or fixed charge, and the layer was put at the interface by hand. The potentials have no explicit long-range electrostatics. PET-MAD's energies favour large dipoles more than r²SCAN's do, so it probably exaggerates differences between layers. The slab's free faces can set its gap. The melt's height is fixed by an assumed volume for each oxide, which the added thickness mostly repeats.", "note": "This is one small glass. Its step scatters from glass to glass by 0.6 to 1.2 V, depending on the layer, so only the mean of many is a prediction. A state's shares are as our DFT code divides it among the atoms, and another division would give other shares.", "caution": "Some of these results are doubtful; see the notes after them.", "zero_of_the_shifts": "The blank only adds HfO₂ to HfO₂, which should shift nothing, yet its vacuum step lies 0.26 ± 0.05 V from that of the stack with no layer, for an unknown cause. So the zero of these shifts is unsure by about that much, and those from the blank were mostly more negative than the measured ones. This layer's mean shift is negative from the blank and positive from the stack with no layer, so the calculation doesn't show which way it moves a threshold.", "threshold_shift_of_all_cells_V": {"mean": -0.034, "standard_error": 0.068, "cells": 127, "mean_from_the_stack_with_no_layer": 0.227}, "r2SCAN": {"vacuum_step_hafnia_less_silica_eV": -1.168, "slab_gap_eV": 4.33, "highest_filled_state_shares": {"Si": 0.02, "O": 0.95, "Hf": 0.0, "Ga": 0.02, "Pr": 0.0}, "lowest_empty_state_shares": {"Si": 0.0, "O": 0.4, "Hf": 0.6, "Ga": 0.0, "Pr": 0.0}, "threshold_shift_V": -0.744, "largest_force_left_eV_per_angstrom": 0.942, "dopants": {"Ga": {"effective_coordination_number": 4.6, "oxygen_bond_angstrom": 1.903, "share_of_its_oxygens_on_Si": 0.5, "share_of_its_oxygens_on_Hf": 0.5}, "Pr": {"effective_coordination_number": 4.57, "oxygen_bond_angstrom": 2.358, "share_of_its_oxygens_on_Si": 0.64, "share_of_its_oxygens_on_Hf": 0.36}}, "Si_O_Si_bridges": 40, "oxygens_on_one_Si": 16, "O_O_bonds": 0}, "structure_from_the_learned_potentials": {"cell_angstrom": [10.5, 10.5, 29.0], "elements": "Si Si O O O O Si Si O Si Si Si O O Si O O O O O Si Si Si O Si Si O O Si Si O Si O O O O O Si Si O O O O O O O O O O O Si O Si O O O Si O O O Si O O O O O O O O Si Si O O O O O O O O Hf Hf O Hf Hf O O Hf O O Hf Hf O O O Hf O O O O O O O Hf O O Hf Hf Hf Hf O O Hf Hf O O O Hf Hf O O O O O O Hf O O Hf Hf O O O O Hf O O Hf O O O Hf O Hf O O Ga O O Ga Pr O O Ga Ga O O O Ga Ga Pr O O O O", "tags": "01010001011101111101010101100000111011110001101110110101101000011001101012222211222222211221121212121111111222211221222111212212121221111122111111111111111111111111", "positions_angstrom": [[0.085, 1.847, 6.394], [1.058, 8.158, 9.416], [5.733, 1.923, 9.056], [3.468, 2.132, 12.652], [9.48, 2.924, 5.763], [9.494, 8.159, 6.334], [8.336, 3.964, 6.39], [8.153, 9.739, 11.536], [6.788, 7.422, 6.104], [2.966, 3.134, 11.515], [6.918, 1.559, 10.144], [4.087, 9.576, 13.859], [6.843, 3.628, 5.815], [3.414, 7.172, 12.026], [3.366, 8.519, 11.183], [3.037, 4.677, 11.919], [0.205, 4.778, 12.511], [6.666, 5.83, 15.876], [8.656, 5.58, 6.285], [8.102, 7.437, 17.684], [0.212, 9.227, 6.685], [10.421, 3.51, 11.569], [4.4, 2.756, 8.662], [9.435, 2.481, 12.36], [8.275, 7.118, 6.766], [8.686, 7.122, 9.905], [1.815, 8.942, 10.68], [4.267, 8.167, 5.323], [3.259, 9.254, 6.073], [3.869, 7.798, 8.441], [1.657, 8.867, 5.962], [5.261, 3.991, 6.076], [7.4, 1.803, 13.938], [8.257, 5.763, 10.597], [9.658, 10.283, 11.468], [4.216, 2.88, 5.451], [3.471, 9.742, 12.294], [6.979, 8.365, 13.822], [0.876, 5.001, 14.003], [3.599, 3.053, 10.023], [1.594, 2.156, 5.845], [10.28, 0.24, 6.198], [2.362, 7.375, 8.869], [4.401, 8.324, 9.924], [6.924, 0.101, 10.859], [8.092, 7.309, 8.386], [8.363, 1.564, 9.399], [4.372, 0.491, 14.589], [6.944, 2.625, 11.36], [3.715, 9.208, 7.643], [7.818, 2.785, 12.751], [8.064, 8.329, 10.767], [5.203, 6.975, 6.002], [1.891, 3.721, 14.437], [8.313, 3.641, 7.97], [5.672, 7.544, 17.656], [6.842, 7.255, 16.553], [0.012, 2.103, 7.996], [10.338, 7.234, 9.87], [4.516, 6.73, 7.442], [3.172, 1.799, 6.122], [5.078, 5.465, 5.376], [3.427, 1.845, 7.733], [1.354, 2.68, 11.381], [9.936, 3.669, 10.042], [3.462, 0.288, 5.566], [4.916, 3.97, 7.688], [5.43, 8.738, 13.542], [7.833, 9.565, 13.15], [9.313, 2.744, 8.864], [4.185, 5.758, 12.282], [0.502, 9.185, 8.304], [2.838, 9.572, 20.104], [4.276, 4.211, 21.865], [1.799, 2.456, 23.622], [4.608, 5.961, 23.676], [9.858, 2.454, 23.677], [1.799, 5.958, 23.623], [10.147, 2.157, 16.361], [9.488, 5.83, 18.399], [3.165, 9.458, 22.149], [7.048, 9.459, 23.621], [5.753, 7.707, 23.251], [0.501, 4.203, 23.252], [4.276, 0.709, 21.865], [1.748, 7.708, 21.664], [0.501, 7.704, 23.251], [4.743, 3.022, 15.577], [7.655, 1.121, 17.788], [0.504, 0.704, 23.252], [8.416, 9.457, 22.149], [7.639, 4.296, 13.188], [5.626, 6.012, 19.754], [9.528, 0.705, 21.864], [4.001, 2.681, 17.98], [6.998, 7.704, 21.664], [2.216, 0.026, 17.85], [1.799, 9.456, 23.622], [0.368, 5.859, 19.865], [7.05, 5.96, 23.624], [8.14, 4.216, 18.108], [5.531, 9.419, 19.556], [6.676, 4.2, 19.508], [4.448, 5.748, 13.902], [8.182, 6.066, 19.966], [1.578, 7.675, 19.574], [1.505, 4.149, 19.598], [3.164, 5.96, 22.15], [5.751, 0.707, 23.252], [4.607, 9.457, 23.676], [7.046, 2.456, 23.621], [0.914, 0.561, 16.323], [9.551, 9.181, 18.168], [9.859, 5.955, 23.674], [1.748, 4.207, 21.666], [5.322, 4.288, 17.874], [8.415, 2.454, 22.15], [8.415, 5.955, 22.149], [4.605, 2.46, 23.677], [7.059, 8.502, 15.496], [2.84, 2.327, 19.761], [2.894, 5.995, 20.042], [9.526, 4.203, 21.865], [0.288, 2.494, 19.789], [3.165, 2.459, 22.149], [6.998, 0.706, 21.665], [10.055, 9.639, 16.294], [5.75, 4.208, 23.253], [9.308, 2.461, 18.316], [6.995, 4.209, 21.666], [8.088, 9.382, 19.733], [1.748, 0.709, 21.664], [9.526, 7.706, 21.862], [6.733, 7.755, 19.534], [0.189, 4.191, 17.92], [2.834, 4.4, 18.137], [6.557, 0.778, 19.442], [5.51, 2.501, 19.597], [4.277, 7.709, 21.863], [9.858, 9.455, 23.676], [1.348, 0.622, 19.63], [8.044, 2.414, 20.016], [4.11, 6.054, 18.316], [4.889, 0.704, 17.84], [3.137, 7.887, 18.243], [0.885, 3.577, 16.171], [10.406, 4.904, 15.306], [0.17, 7.493, 18.011], [3.881, 9.65, 18.509], [1.075, 0.396, 12.302], [5.508, 5.579, 11.446], [1.601, 6.419, 13.989], [3.111, 6.864, 14.825], [7.224, 5.66, 12.085], [7.446, 6.974, 13.311], [10.236, 0.608, 18.344], [0.332, 9.277, 19.811], [3.178, 2.185, 14.563], [5.133, 4.855, 15.52], [6.47, 0.956, 15.659], [2.354, 2.336, 16.604], [3.792, 5.976, 16.276], [1.642, 0.842, 14.472], [3.132, 8.671, 14.784]]}, "structure_after_r2SCAN": {"cell_angstrom": [10.5, 10.5, 29.0], "elements": "Si Si O O O O Si Si O Si Si Si O O Si O O O O O Si Si Si O Si Si O O Si Si O Si O O O O O Si Si O O O O O O O O O O O Si O Si O O O Si O O O Si O O O O O O O O Si Si O O O O O O O O Hf Hf O Hf Hf O O Hf O O Hf Hf O O O Hf O O O O O O O Hf O O Hf Hf Hf Hf O O Hf Hf O O O Hf Hf O O O O O O Hf O O Hf Hf O O O O Hf O O Hf O O O Hf O Hf O O Ga O O Ga Pr O O Ga Ga O O O Ga Ga Pr O O O O", "tags": "01010001011101111101010101100000111011110001101110110101101000011001101012222211222222211221121212121111111222211221222111212212121221111122111111111111111111111111", "positions_angstrom": [[0.085, 1.847, 6.394], [1.056, 8.148, 9.405], [5.733, 1.923, 9.056], [3.375, 2.314, 12.615], [9.48, 2.924, 5.763], [9.494, 8.159, 6.334], [8.336, 3.964, 6.39], [8.242, 9.816, 11.439], [6.788, 7.422, 6.104], [2.861, 3.259, 11.436], [6.915, 1.609, 10.152], [4.047, 9.767, 13.795], [6.843, 3.628, 5.815], [3.539, 7.256, 12.069], [3.382, 8.549, 11.155], [2.866, 4.836, 11.686], [0.091, 4.971, 12.37], [6.61, 5.834, 15.659], [8.656, 5.58, 6.285], [7.919, 7.451, 17.505], [0.212, 9.227, 6.685], [10.326, 3.64, 11.524], [4.4, 2.756, 8.662], [9.338, 2.66, 12.347], [8.275, 7.118, 6.766], [8.706, 7.154, 9.886], [1.817, 8.925, 10.676], [4.267, 8.167, 5.323], [3.259, 9.254, 6.073], [3.869, 7.798, 8.441], [1.657, 8.867, 5.962], [5.261, 3.991, 6.076], [7.281, 1.934, 13.854], [8.242, 5.836, 10.626], [9.69, 10.438, 11.236], [4.216, 2.88, 5.451], [3.49, 9.811, 12.218], [6.938, 8.596, 13.688], [0.713, 5.178, 13.876], [3.547, 3.039, 9.991], [1.594, 2.156, 5.845], [10.28, 0.24, 6.198], [2.362, 7.375, 8.869], [4.413, 8.343, 9.908], [6.932, 0.172, 10.915], [8.092, 7.309, 8.386], [8.356, 1.578, 9.398], [3.925, 0.652, 14.627], [6.903, 2.744, 11.299], [3.715, 9.208, 7.643], [7.725, 2.948, 12.717], [8.117, 8.429, 10.648], [5.203, 6.975, 6.002], [1.674, 3.845, 14.265], [8.313, 3.641, 7.97], [5.495, 7.541, 17.392], [6.71, 7.254, 16.342], [0.012, 2.103, 7.996], [10.358, 7.2, 9.853], [4.516, 6.73, 7.442], [3.172, 1.799, 6.122], [5.078, 5.465, 5.376], [3.427, 1.845, 7.733], [1.259, 2.799, 11.339], [9.894, 3.744, 9.984], [3.462, 0.288, 5.566], [4.916, 3.97, 7.688], [5.675, 9.658, 13.624], [8.1, 9.504, 13.051], [9.313, 2.744, 8.864], [4.149, 5.73, 12.118], [0.502, 9.185, 8.304], [2.608, 9.567, 19.829], [4.018, 4.201, 21.595], [1.541, 2.446, 23.353], [4.35, 5.951, 23.407], [9.6, 2.444, 23.407], [1.541, 5.948, 23.353], [9.903, 2.194, 16.102], [9.298, 5.825, 18.148], [2.907, 9.448, 21.88], [6.79, 9.449, 23.351], [5.495, 7.697, 22.981], [0.243, 4.193, 22.982], [4.017, 0.699, 21.596], [1.49, 7.698, 21.394], [0.242, 7.694, 22.981], [4.595, 3.004, 15.499], [7.433, 1.062, 17.524], [0.246, 0.694, 22.982], [8.158, 9.447, 21.88], [7.499, 4.463, 13.146], [5.401, 6.021, 19.52], [9.27, 0.695, 21.595], [3.838, 2.706, 17.702], [6.74, 7.694, 21.394], [1.99, 0.021, 17.566], [1.541, 9.446, 23.353], [0.143, 5.849, 19.619], [6.792, 5.949, 23.354], [7.955, 4.204, 17.858], [5.287, 9.397, 19.292], [6.489, 4.22, 19.245], [4.385, 5.56, 13.722], [7.951, 6.024, 19.709], [1.35, 7.674, 19.299], [1.299, 4.134, 19.332], [2.906, 5.95, 21.88], [5.492, 0.697, 22.982], [4.349, 9.447, 23.406], [6.788, 2.446, 23.352], [0.644, 0.571, 16.066], [9.336, 9.181, 17.92], [9.6, 5.945, 23.404], [1.49, 4.197, 21.397], [5.185, 4.334, 17.602], [8.157, 2.444, 21.881], [8.157, 5.945, 21.879], [4.347, 2.45, 23.408], [7.033, 8.512, 15.346], [2.597, 2.314, 19.513], [2.655, 5.995, 19.776], [9.268, 4.193, 21.596], [0.046, 2.501, 19.526], [2.907, 2.449, 21.88], [6.74, 0.696, 21.395], [9.85, 9.609, 16.054], [5.492, 4.198, 22.983], [9.078, 2.442, 18.063], [6.737, 4.198, 21.397], [7.85, 9.401, 19.493], [1.49, 0.699, 21.395], [9.268, 7.696, 21.592], [6.518, 7.756, 19.29], [0.006, 4.198, 17.668], [2.685, 4.38, 17.911], [6.312, 0.756, 19.186], [5.29, 2.52, 19.302], [4.019, 7.699, 21.593], [9.6, 9.444, 23.406], [1.136, 0.638, 19.358], [7.798, 2.39, 19.743], [3.912, 6.062, 18.083], [4.667, 0.695, 17.62], [2.925, 7.876, 17.97], [0.61, 3.618, 15.922], [10.204, 5.06, 15.139], [-0.034, 7.486, 17.757], [3.636, 9.649, 18.223], [1.134, 0.484, 12.036], [5.394, 5.459, 11.195], [1.498, 6.569, 13.88], [3.124, 6.794, 14.579], [7.042, 5.749, 11.965], [6.742, 7.214, 13.005], [10.027, 0.615, 18.076], [0.108, 9.28, 19.542], [2.918, 2.283, 14.486], [5.099, 4.808, 15.42], [6.187, 0.95, 15.427], [2.131, 2.362, 16.324], [3.698, 5.917, 16.06], [1.33, 0.846, 14.219], [3.438, 8.564, 14.649]]}, "notes_on_the_results": {"known_limit": "Where our DFT code holds a lanthanide's 4f shell in the core, it uses pslibrary's PAW files with an added f projector. That projector was set by agreement with VASP, so a repeat in VASP isn't wholly independent. "}, "run_times": ["melt and quench of 2 cells with the learned potential PET-MAD, 64 runs (164 atoms): 2,189 to 5,315 s each on 4 vCPUs (AMD EPYC, Intel Xeon).", "r²SCAN relaxation in our DFT code, 127 runs (164 atoms): 112 to 1,288 s each on 16 vCPUs (AMD EPYC, Intel Xeon).", "HSE06 single point in our DFT code, 4 runs (164 atoms): 423 to 804 s each on 16 vCPUs (AMD EPYC, Intel Xeon).", "r²SCAN relaxation in our DFT code (164 atoms): 599 s on 16 vCPUs (AMD EPYC)."]}